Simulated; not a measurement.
{"formula": "CuSnO(AsO4)", "space_group": "C2/c", "property": "optical response and colour of a metal", "method": {"name": "r²SCAN", "program": "dft", "known_error": "In our tests on 21 metals, its reflectance near 633 nm missed the measured one by 4 percentage points in the median, but by 19 to 28 in copper, TiN and AuAl₂, and in an earlier test by 38 in VN."}, "notes": ["The spectrum is that of independent particles, without local fields or spin–orbit coupling. The free electrons' damping isn't calculated, but taken as 0.1 eV. The transitions between bands are smeared by 0.1 eV, and their lifetimes, which would smooth peaks and dips, are left out.", "A reflectance is a flat surface's at normal incidence, and the colour is that of its mirror reflection in daylight. They and ε are means over polarisations. The film is free-standing and has that mean ε, and the sunlight is AM1.5G. The sphere is far smaller than the wavelength, and a value for a range is a mean over photon energy.", "Correlation, which makes the electrons of a narrow d band heavier, is left out, so the real plasma energies are probably lower.", "The remaining notes are on the crystal's structure and ground state.", "r²SCAN binds monovalent Cu in oxides too weakly against divalent Cu and the metal, by about 0.1 eV for each Cu atom in our test against measurement. So it makes Cu₂O unstable against CuO and Cu, though the real one is stable.", "r²SCAN puts Cu's and Ag's filled d levels too high, so such a compound's gap is typically 0.8 to 1.5 eV too narrow, and can close."], "caution": "Some of these results are doubtful; see the notes after them.", "values": {"unscreened_plasma_energy_of_free_electrons_eV": null, "polarisation_of_plasmon_and_onset": "none, as they are those of the mean ε", "lowest_plasmon_eV": null, "interband_onset_eV": null, "reflectance_percent": {"450 nm": 11, "550 nm": 12, "633 nm": 10, "650 nm": 11}, "permittivity_at_633_nm": {"ε1": 3.4, "ε2": 1.1}, "interband_ε2": {"0.5 eV": 4.5, "0.75 eV": 3.7, "1 eV": 2.6, "1.25 eV": 1.8, "1.5 eV": 1.4, "2 eV": 1.0, "3 eV": 1.2, "5 eV": 1.7}, "colour_CIELAB": {"L*": 41, "a*": -5, "b*": 1, "C*": 5}, "sunlight_absorbed_by_an_opaque_piece_percent": 87, "daylight_through_a_10_nm_film_percent": 87, "width_of_hyperbolic_range_eV": 0.0, "absorption_of_a_small_sphere_in_water_um2_per_um3": {"400 to 700 nm": 5.5, "700 to 1350 nm": 4.6}, "mean_interband_ε2_from_800_to_2500_nm": 2.7}, "structure": {"cell": {"a": 7.63, "b": 8.387, "c": 7.572, "beta": 119.25}, "sites": [["Cu", "4e", 0, 0.3036, 0.25], ["Sn", "4a", 0, 0, 0], ["As", "4e", 0, 0.6468, 0.25], ["O", "4e", 0, 0.0764, 0.25], ["O", "8f", 0.0074, 0.2438, 0.5658], ["O", "8f", 0.1866, 0.4927, 0.85]], "relaxed_in": "r²SCAN", "starting_structure": "a calculated one from the Alexandria database"}, "ground_state": {"method": "r²SCAN", "program": "dft", "energy_above_hull_meV_per_atom": 92, "magnetic_order": "none"}, "notes_on_the_results": {"notes": ["In this method it is a semimetal, whose few free carriers depend on how the Fermi level is smeared. Their plasma energy comes out about 0.5 eV (0.6 at 45° from a, 0.5 at 15° from c and 0.4 along b), which is too rough to count as a value, and the plasmon gets none either.", "Up to 8 eV, the mean ε₂ of the transitions between bands has local peaks of 4.6 at 0.6 eV, 1.7 at 2.5 eV and 1.8 at 3.4 eV. It is already over 1 at 0.3 eV, the lowest energy that is looked at, so no onset is given. But it falls under 1 higher up. Counting only energies below 5 eV, it stays there longest from 3.64 eV, and that stretch ends at 4.65 eV.", "At 633 nm, depending on the polarisation, the reflectance runs from 8 to 13%, a contrast of 4 points by the unrounded values.", "Between 0.5 and 5 eV, a small sphere of it in water absorbs with its most prominent peak at 3.52 eV, where its cross-section for each volume is 13 μm² per μm³ and ε is 1.7 + 3.1i for the polarisation that absorbs most. The sphere's plasmon needs ε₁ near −3.5 and a small ε₂.", "The remaining notes are on the crystal's structure and ground state.", "Spin–orbit coupling takes the ground state's density of states at the Fermi level from 0.11 to 0.03 per eV per atom."]}, "run_times": {"this_property": ["r²SCAN single point with independent-particle optics (16 atoms, 288 k-points, 67 empty bands, k·p interpolation between the k-points): 92 min on 16 vCPUs (AMD EPYC)."]}}